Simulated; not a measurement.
{"formula": "MnFe2PtN", "space_group": "P4/mmm", "property": "relaxed structure and formation energy", "method": {"name": "r²SCAN", "program": "our DFT code", "known_error": "On magnetic metals in our tests, it missed measured formation enthalpies by 0.08 eV per atom and volumes by 2% on average. Its competing phases and elements may have used any of our builds. Put on one zero, their energies agreed within 0.13 meV per atom in nine of ten, but about one magnetic run in fifty ended in another state."}, "notes": ["A learned potential took the relaxation's first steps, and DFT finished it. No distortion of lower symmetry was looked for, except any that an order of spins or orbitals brings, so the crystal may be unstable against one.", "The values with spin–orbit coupling rest on a further run, with no atom moved and the spins started along c. All the others leave it out. In our tests on six compounds, our DFT code and VASP differed by 0.01 eV per atom on average in the coupling's effect on the formation energy.", "The hull is built from a list of measured and predicted phases of these elements, in the same method. Most of those were relaxed by a learned potential and then loosely by DFT, which in a few left the potential's cell as it was.", "In our tests the cohesive energies of 22 transition metals missed by 0.4 eV per atom on average, and a compound carries its elements' errors in proportion.", "The states at the Fermi level are averaged over about 0.1 eV.", "Our list of phases has no other structure of this formula, so none was compared.", "r²SCAN can give a metal moments that are too large, or that the real one lacks, and can choose the wrong order."], "structure": {"cell": {"a": 3.845, "c": 3.991}, "sites": [["Mn", "1a", 0, 0, 0], ["Fe", "2e", 0, 0.5, 0.5], ["Pt", "1c", 0.5, 0.5, 0], ["N", "1b", 0, 0, 0.5]], "relaxed_in": "r²SCAN", "before_relaxation": {"source": "a calculated one from the Alexandria database", "space_group": "P4/mmm", "cell": {"a": 3.861, "c": 3.928}, "sites": [["Mn", "1a", 0, 0, 0], ["Fe", "2e", 0, 0.5, 0.5], ["Pt", "1c", 0.5, 0.5, 0], ["N", "1b", 0, 0, 0.5]]}}, "values": {"formation_energy_eV_per_atom": -0.344, "energy_above_hull_meV_per_atom": 42, "cohesive_energy_eV_per_atom": 4.95, "band_gap_eV": 0.0, "states_at_fermi_level_per_eV_per_atom": 0.53, "unenhanced_sommerfeld_coefficient_mJ_per_K2_per_mol_of_atoms": 1.24, "density_g_per_cm3": 10.57, "volume_Å3_per_atom": 11.8, "magnetic_order": "ferromagnetic", "kind_of_order_is_decided_in_this_method": true, "net_moment_μB_per_formula_unit": 9.69, "formation_energy_with_spin_orbit_eV_per_atom": -0.334, "band_gap_with_spin_orbit_eV": 0.0, "states_at_fermi_level_with_spin_orbit_per_eV_per_atom": 0.52, "dimensions_of_bonding": 3, "is_polar": false, "nearest_neighbours_Å": {"Fe–N": 1.92, "Mn–N": 2.0, "Mn–Pt": 2.72}, "neighbours": {"Mn": "2 N at 2.00 Å (180° apart), 4 Pt at 2.72 Å and 8 Fe at 2.77 Å", "Fe": "2 N at 1.92 Å (180° apart), 4 Fe at 2.72 Å, 4 Mn at 2.77 Å and 4 Pt at 2.77 Å", "Pt": "4 Mn at 2.72 Å and 8 Fe at 2.77 Å [cuboctahedron]", "N": "4 Fe at 1.92 Å and 2 Mn at 2.00 Å [NFe₄Mn₂ octahedron]"}, "shortest_distances_of_other_pairs_Å": {"Mn–Mn": 3.85, "Pt–Pt": 3.85}, "lowest_mixture_of_other_formulas": [{"formula": "Fe3PtN", "space_group": "Pm-3m", "share_of_atoms": 0.333, "formation_energy_eV_per_atom": -0.219, "structure_is_from": "the Materials Project"}, {"formula": "Fe3Pt", "space_group": "Pm-3n", "share_of_atoms": 0.267, "formation_energy_eV_per_atom": -0.207, "structure_is_from": "Alexandria"}, {"formula": "MnN", "space_group": "Fm-3m", "share_of_atoms": 0.267, "formation_energy_eV_per_atom": -0.587, "structure_is_from": "the Materials Project"}, {"formula": "MnPt", "space_group": "P4/mmm", "share_of_atoms": 0.133, "formation_energy_eV_per_atom": -0.76, "structure_is_from": "the Materials Project"}], "energy_above_that_mixture_meV_per_atom": 42}, "notes_on_the_results": {"notes": ["The formation energy is relative to antiferromagnetic δ-Mn (lower in r²SCAN than its usual form), ferromagnetic bcc Fe, fcc Pt and N₂ molecules.", "The Fe₃Pt in the mixture lies 52 meV per atom below a measured form, which is in space group Pm-3m (COD 1523353)."]}, "run_times": {"relaxation_and_ground_state": ["The learned potential PET-OMat, first guess at the structure, which DFT may not use (5 atoms): 9 s on 4 vCPUs (AMD EPYC).", "Our DFT code, r²SCAN single point, 16 runs (spin-polarised): from 6 s (5 atoms, 150 k-points) to 24 s (10 atoms, 350 k-points, light settings) on 4 vCPUs (AMD EPYC), summing to 3.8 min.", "Our DFT code, r²SCAN single point, 2 runs (10 atoms, spin-polarised): 8 s (7×7×7 k-mesh, light settings) and 27 s (800 k-points) on 16 vCPUs.", "Our DFT code, r²SCAN relaxation, 2 runs (5 atoms, spin-polarised): 14 s (600 k-points, 6 steps) and 17 s (588 k-points, 5 steps) on 4 vCPUs (AMD EPYC).", "Our DFT code, r²SCAN relaxation, 2 runs (10 atoms, spin-polarised): 15 s (320 k-points, 6 steps) and 16 s (7×7×7 k-mesh, 7 steps) on 16 vCPUs (AMD EPYC).", "Our DFT code, r²SCAN single point with band energies (5 atoms, 1,600 k-points, bands at 333 k-points, spin-polarised): 11 s on 16 vCPUs (AMD EPYC).", "Our DFT code, r²SCAN single point with density of states (5 atoms, 384 k-points, 3,072-point k-mesh for the density of states, spin-polarised): 20 s on 4 vCPUs (AMD EPYC).", "Our DFT code, r²SCAN+SOC single point with density of states (5 atoms, 384 k-points, 3,072-point k-mesh for the density of states): 16 s on 16 vCPUs (AMD EPYC).", "Together these used 44 vCPU-minutes."]}}